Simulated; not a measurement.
{"series": "added HCl (1/2 for each (1×1) cell), on bare (110) faces of the class: compound semiconductor", "what_changes": "the material, and with it the slab's cell and thickness", "about": "These values are gathered from the members' own records, and the series may have further members that aren't given here. A pair of members is compared in the methods that have both. The methods disagree on it if two put it in opposite orders, each by more than any stated margin, and it's otherwise too close to tell if one is within that margin. Signs are counted likewise. A percentage is null where the mean size is within the margin. Agreement between methods doesn't show that they're right.", "quantities": [{"quantity": "the mean energy of HCl(g) → HCl(surface, split or whole), in eV", "methods_and_checks": ["r²SCAN+rVV10, on the lowest structures that a search on learned potentials and DFT's relaxations found. A mean or a change counts from the starting surface. RPBE, rev-vdW-DF2 and HSE06 are single points on the r²SCAN+rVV10 structures and lattice, and of those only rev-vdW-DF2 has dispersion. The cell keeps the untreated lattice, so a modified layer can be strained. Energies have no zero-point, thermal or spin–orbit terms, and none is a barrier. Against measurements, r²SCAN+rVV10 overbound atoms on metals by a mean 12% of their bonds (28% for halogens), where RPBE erred by 5%, and its shifts of levels were off by 38%. Both missed our marks. No binding energy was checked on a semiconductor."], "members": [{"member": "bare GaAs(110), at 2.2 per nm²", "note": "The added atoms lie on the surface, and break none of its back bonds. Still whole: 0 of the 3 HCl.", "r²SCAN+rVV10": -1.42, "RPBE": -0.78, "rev-vdW-DF2": -1.2, "HSE06": -1.16}, {"member": "bare InP(110), at 2.0 per nm²", "note": "The added atoms lie on the surface, and break none of its back bonds. Still whole: 0 of the 3 HCl.", "r²SCAN+rVV10": -1.66, "RPBE": -1.09, "rev-vdW-DF2": -1.47, "HSE06": -1.41}], "agreement": {"margin": 0.03, "all methods": {"on_each_member's_sign": {"agree": 2, "disagree": 0}, "on_each_pair's_order": {"agree": 1, "disagree": 0}}, "RPBE against r²SCAN+rVV10": {"on_each_member's_sign": {"agree": 2, "disagree": 0}, "on_each_pair's_order": {"agree": 1, "disagree": 0}, "mean_difference": 0.605, "mean_absolute_difference_as_percent_of_the_mean_size": 39.3, "mean_absolute_difference_in_changes_between_members_as_percent_of_their_mean_size": 29.2}, "rev-vdW-DF2 against r²SCAN+rVV10": {"on_each_member's_sign": {"agree": 2, "disagree": 0}, "on_each_pair's_order": {"agree": 1, "disagree": 0}, "mean_difference": 0.205, "mean_absolute_difference_as_percent_of_the_mean_size": 13.3, "mean_absolute_difference_in_changes_between_members_as_percent_of_their_mean_size": 12.5}, "HSE06 against r²SCAN+rVV10": {"on_each_member's_sign": {"agree": 2, "disagree": 0}, "on_each_pair's_order": {"agree": 1, "disagree": 0}, "mean_difference": 0.255, "mean_absolute_difference_as_percent_of_the_mean_size": 16.6, "mean_absolute_difference_in_changes_between_members_as_percent_of_their_mean_size": 4.2}}}, {"quantity": "the rise of the vacuum level over the slab's inside, in eV", "methods_and_checks": ["r²SCAN+rVV10, on the lowest structures that a search on learned potentials and DFT's relaxations found. A mean or a change counts from the starting surface. RPBE, rev-vdW-DF2 and HSE06 are single points on the r²SCAN+rVV10 structures and lattice, and of those only rev-vdW-DF2 has dispersion. The cell keeps the untreated lattice, so a modified layer can be strained. Energies have no zero-point, thermal or spin–orbit terms, and none is a barrier. Against measurements, r²SCAN+rVV10 overbound atoms on metals by a mean 12% of their bonds (28% for halogens), where RPBE erred by 5%, and its shifts of levels were off by 38%. Both missed our marks. No binding energy was checked on a semiconductor."], "members": [{"member": "bare GaAs(110), at 2.2 per nm²", "r²SCAN+rVV10": 0.63, "RPBE": 0.67, "rev-vdW-DF2": 0.65, "HSE06": 0.67}, {"member": "bare InP(110), at 2.0 per nm²", "r²SCAN+rVV10": 0.73, "RPBE": 0.75, "rev-vdW-DF2": 0.74, "HSE06": 0.78}], "agreement": {"margin": 0.03, "all methods": {"on_each_member's_sign": {"agree": 2, "disagree": 0}, "on_each_pair's_order": {"agree": 1, "disagree": 0}}, "RPBE against r²SCAN+rVV10": {"on_each_member's_sign": {"agree": 2, "disagree": 0}, "on_each_pair's_order": {"agree": 1, "disagree": 0}, "mean_difference": 0.03, "mean_absolute_difference_as_percent_of_the_mean_size": 4.4, "mean_absolute_difference_in_changes_between_members_as_percent_of_their_mean_size": 20.0}, "rev-vdW-DF2 against r²SCAN+rVV10": {"on_each_member's_sign": {"agree": 2, "disagree": 0}, "on_each_pair's_order": {"agree": 1, "disagree": 0}, "mean_difference": 0.015, "mean_absolute_difference_as_percent_of_the_mean_size": 2.2, "mean_absolute_difference_in_changes_between_members_as_percent_of_their_mean_size": 10.0}, "HSE06 against r²SCAN+rVV10": {"on_each_member's_sign": {"agree": 2, "disagree": 0}, "on_each_pair's_order": {"agree": 1, "disagree": 0}, "mean_difference": 0.045, "mean_absolute_difference_as_percent_of_the_mean_size": 6.6, "mean_absolute_difference_in_changes_between_members_as_percent_of_their_mean_size": 10.0}}}]}